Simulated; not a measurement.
{"material": "amorphous P₂Sn₂O₉ on 4H-SiC", "family": "amorphous insulators on GaN and silicon carbide", "design": {"channel": "4H-SiC", "host": "Sn", "guest": "P", "share": 0.5, "nitrogen": 0}, "what": "band alignment of amorphous P₂Sn₂O₉ on 4H-SiC(0001)", "method": "The line-up is the mean of 10 stacks in r²SCAN, and the insulator's edges are the median of 6 vibrating cells in dielectric-dependent PBE0. All were quenched with the learned potential PET-MAD. The channel's edges are HSE06's, with spin–orbit coupling. The code is our DFT code, but for the channel's lattice and spin–orbit shift and the permittivity, which are VASP's. The interfaces are abrupt, with no interlayer. A stack has a gap if r²SCAN gives it over 0.3 eV at its one k-point. The others are averaged in, and the barriers are unsound if they are the majority. The optical permittivity is from r²SCAN in VASP.", "check_against_measurements": {"summary": "Barriers for holes were compared with 18 photoemission values from three groups, mostly of simple oxides on GaN. A change of insulator within one group's values was 0.63 eV off, against 1.03 eV for predicting no change, but among the metal oxides alone it was hardly better than predicting no change. Barriers for electrons failed the same check (1.6 eV off, no better than no change), and oxynitrides, the interface's own dipole and the other properties are unchecked.", "properties": {"barrier for holes": {"bar": "missed, with an error in a change of 0.63 eV, where 0.5 was allowed and predicting no change gives 1.03", "least_change_taken_as_resolved": "0.65 eV"}}, "failed": {"barrier for electrons": "an error in a change of 1.63 eV, against a bar of 0.50 and 1.60 for predicting no change"}}, "known_limit": "Against 12 measured cases on GaN and SiC, ten of this method's conduction edges were within about 0.8 eV, as often high as low. MgO's was about 3 eV too low, and that of an oxide of Al and Ti 1.5 eV too high. So a change in the barrier for electrons between insulators was no better than predicting none.", "caveats": ["By our own rule, a cell is partly crystallised if its cations' strongest Bragg peak is over half a perfect crystal's. Glassy ones have 0.15 to 0.4 of it, and some lie between.", "The hybrid's gaps of these glasses can miss those of real films by about 2 eV either way. Silica's is 9.9 eV against a measured 8.9 (Afanas'ev and Stesmans, 2000), and MgO's barriers on GaN are 2.3 eV for holes and 0.1 for electrons, against a measured 1.2 and 2.8 (Supardan and colleagues, 2019)."], "percent_of_stacks_with_a_gap": 30.0, "channel_gap_ev": 3.137, "values": {"electron_barrier_ev": null, "hole_barrier_ev": null, "insulator_gap_ev": 6.076, "density_g_cm3": 3.576, "optical_permittivity": 2.573}, "standard_errors_of_sampling": {"electron_barrier_ev": 0.19, "hole_barrier_ev": 0.174, "insulator_gap_ev": 0.139, "density_g_cm3": 0.077, "optical_permittivity": 0.042}, "partly_crystallised_but_counted_with_the_rest": {"stacks": "0 of 10", "cells_of_the_glass": "0 of 6"}, "definitions": "The barrier for holes is the channel's valence edge less the insulator's, and that for electrons is the insulator's conduction edge less the channel's. By our own rule, the glass's valence edge passes over one filled level for every 20 anions, which in oxides usually puts it 0.2 to 0.7 eV under the highest, and with nitrogen can put it further. Its conduction edge passes over up to as many empty levels that are spread over fewer than ten atoms.", "notes_on_the_results": {"why_null": "Most of this design's stacks have no gap, so charge can cross their interfaces and pin the line-up. The mean barriers are left null, as are those of each stack with no gap."}, "run_times": ["r²SCAN and HSE06 on the channel's crystal in our DFT code (8 atoms): 8 s on 16 vCPUs (Intel Xeon).", "melt, quench and vibrations of the glass with PET-MAD, 6 runs (104 atoms): 1,321 to 2,279 s each on 4 vCPUs (AMD EPYC, Intel Xeon).", "r²SCAN relaxation of the glass in our DFT code, 6 runs (104 atoms): 208 to 545 s each on 16 vCPUs (AMD EPYC, Intel Xeon).", "levels of the glass in our DFT code, once with HSE06 and twice with dielectric-dependent PBE0, 6 runs (104 atoms): 262 to 427 s each on 16 vCPUs (AMD EPYC, Intel Xeon).", "melt and quench of the insulator on the channel with PET-MAD, 10 runs (284 atoms): 820 to 1,860 s each on 16 vCPUs (AMD EPYC, Intel Xeon).", "r²SCAN relaxation of the stack in our DFT code, 10 runs (380 atoms): 217 to 698 s each on 16 vCPUs (AMD EPYC, Intel Xeon)."]}